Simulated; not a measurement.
{"formula": "ScMn2Pd9", "space_group": "P4/mmm", "property": "magnetic ground state among collinear orders", "method": {"name": "r²SCAN", "program": "dft", "known_error": "On metals of V to Ni other than oxides and halides in our tests, it told rightly whether a magnet has a net moment or is an antiferromagnet in 82 of 96, made strong magnets' net moments 14% too large on average, and gave moments to 13 of 22 that have no magnetic order. Its competing phases and elements may have used any of our builds. Put on one zero, their energies agreed within 0.13 meV per atom in nine of ten, but about one magnetic run in fifty ended in another state."}, "notes": ["The moments are spins alone, and a site's is that within a sphere whose radius is about 0.4 of its atom's shortest bond.", "A label such as Pd2 counts that element's sites, in the structure's order.", "Plain r²SCAN's moments in the antiferromagnetic metals that we tested were about right where the measured ones are large, but 1 to 2 μB too high where those are about 2 μB or less. Plain r²SCAN also gives moments, small or large, to many metals that have no magnetic order."], "caution": "Some of these results are doubtful; see the notes after them.", "structure": {"cell": {"a": 3.928, "c": 11.772}, "sites": [["Sc", "1a", 0, 0, 0], ["Mn", "2g", 0, 0, 0.3367], ["Pd", "1c", 0.5, 0.5, 0], ["Pd", "2e", 0, 0.5, 0.5], ["Pd", "2h", 0.5, 0.5, 0.3348], ["Pd", "4i", 0, 0.5, 0.1706]], "relaxed_in": "r²SCAN", "starting_structure": "a calculated one from the Alexandria database"}, "values": {"magnetic_order": "antiferromagnetic", "kind_of_order_is_decided_in_this_method": true, "net_moment_μB_per_formula_unit": 0.0, "site_moments_μB": {"Mn": [4.18, -4.18], "Pd2": [0.23, -0.23], "Pd3": [0.19, -0.19], "Pd4": [0.09, -0.09]}, "list_of_orders": [{"order": "the ground state's order (spins opposed in none of the Mn–Mn pairs at 3.84 Å, none at 3.93 Å and all at 7.93 Å)", "energy_meV_per_magnetic_atom": -9.3}, {"order": "parallel spins", "energy_meV_per_magnetic_atom": 0}, {"order": "spins opposed in all of the Mn–Mn pairs at 3.84 Å, none at 3.93 Å and none at 7.93 Å", "energy_meV_per_magnetic_atom": 36}, {"order": "spins opposed in all of the Mn–Mn pairs at 3.84 Å, none at 3.93 Å and all at 7.93 Å", "energy_meV_per_magnetic_atom": 37}]}, "ground_state": {"method": "r²SCAN", "program": "dft", "energy_above_hull_meV_per_atom": 5}, "notes_on_the_results": {"notes": ["By their coarse meshes of k-points, the list's energies can be several meV off.", "Spins are parallel out to 7.86 Å, and opposed in all of the Mn–Mn pairs at 7.93 Å and in none at 8.75 Å. The spins form (001) layers 3.8 to 7.9 Å apart, two up and two down.", "This is the lowest state found from 12 collinear starts. The list's distances and energies, per Mn, are from rougher runs with fewer k-points, on the structure relaxed from parallel spins. With the full k-points, and relaxed only where that promised a gain, this state lies 8.7 meV per Mn below parallel spins. Relaxing this order promised next to no gain, so its structure is the one to which the parallel start relaxed. The list leaves out further states, from +39 up."]}}